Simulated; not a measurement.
{"formula": "RbPmTe2", "space_group": "R-3m", "property": "effective masses", "method": {"name": "r²SCAN+rVV10 without spin–orbit coupling or phonons, as the bare bands' conductivity masses, averaged over each edge's carriers at 300 K", "program": "Our DFT code and BoltzTraP2 26.3.1", "known_error": "We have no test with 4f electrons in the core, and in our tests against HSE06 with spin–orbit coupling, r²SCAN's mean masses were 8% off for the electrons of 12 semiconductors and 13% off for the holes of nine, which were mostly too light."}, "notes": ["A carrier's mass is the harmonic mean over directions.", "The distance to the next band is the least at one k-point, among the states within 0.1 eV of the edge.", "Spin–orbit coupling on its heavy atoms can change the masses markedly.", "Real 4f levels, which are left out, can lie within the gap, and then take the place of a band edge.", "Spin–orbit coupling splits a degenerate valence top, and can make the holes' density-of-states mass lighter.", "Coordinates of k are in the reciprocal axes of the conventional cell.", "The remaining notes are on the crystal's structure and ground state.", "Pm is calculated as trivalent, with its 4f electrons held in the core, so their moment and levels are left out. Its PAW file is pslibrary's, regenerated with an added f projector that was set by agreement with VASP.", "The gap in r²SCAN+rVV10 is typically 20 to 30% too narrow, by our tests.", "With spin–orbit coupling a gap in r²SCAN+rVV10 is usually too narrow, so it needn't be nearer the real one than the gap without.", "The ground state's values with spin–orbit coupling are our DFT code's without it, plus the changes that VASP finds in r²SCAN, since our DFT code can't add it with our PAW files that hold 4f electrons in the core."], "caution": "The crystal's structure or ground state is in some doubt; see the notes after the results.", "structure": {"cell": {"a": 4.58, "c": 25.342}, "sites": [["Rb", "3a", 0, 0, 0], ["Pm", "3b", 0, 0, 0.5], ["Te", "6c", 0, 0, 0.2356]], "relaxed_in": "r²SCAN+rVV10", "starting_structure": "a calculated one from the Alexandria database"}, "values": {"electron_mass_mₑ": 0.49, "electron_masses_by_direction_mₑ": {"in the ab plane": 0.42, "along c": 0.72}, "electron_density_of_states_mass_mₑ": 1.3, "effective_density_of_conduction_states_at_300_K_per_cm3": 3.8e+19, "conduction_bottom_at": "zone-boundary point k = (0, 0.5, 1)", "distance_to_the_next_conduction_band_eV": 1.97, "hole_mass_mₑ": 0.54, "hole_masses_by_direction_mₑ": {"in the ab plane": 0.39, "along c": 2.3}, "hole_density_of_states_mass_mₑ": 1.1, "effective_density_of_valence_states_at_300_K_per_cm3": 2.7e+19, "valence_top_at": "Γ", "distance_to_the_next_valence_band_eV": 0.0}, "ground_state": {"method": "r²SCAN+rVV10", "program": "our DFT code", "energy_above_hull_meV_per_atom": 0, "magnetic_order_without_4f_moments": "none"}, "notes_on_the_results": {"notes": ["Two bands meet at the valence top, to within 5 meV.", "The remaining notes are on the crystal's structure and ground state.", "The ground state's band edges weren't searched for again with spin–orbit coupling, so its gap with that may be too wide."]}, "run_times": {"this_property": ["Our DFT code, r²SCAN+rVV10 single point with band energies, 4 runs (4 atoms, 64 k-points): from 8 s (bands at 48 k-points) to 26 s (bands at 254 k-points) on 4 vCPUs (Intel Xeon), summing to 77 s.", "Our DFT code, r²SCAN+rVV10 single point with band energies, 2 runs (4 atoms, 64 k-points, bands at 320 k-points): 10 to 19 s each on 16 vCPUs (Intel Xeon).", "BoltzTraP2, band interpolation and Boltzmann transport (4 atoms, 4 bands, 725 irreducible k-points): 39 s on 4 vCPUs (AMD EPYC).", "Together these used 15 vCPU-minutes."]}}